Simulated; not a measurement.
{"material": "AuSn", "structure_type": "space group P6_3/mmc", "space_group": "P6_3/mmc (194)", "method": "Plane-wave PAW DFT, on a perfect, fully ordered crystal. r²SCAN, PBEsol and RPBE each relaxed it at 0 K within its space group, and searched its primitive cell for a lower electronic or magnetic state. Each keeps its own lattice. The main method is r²SCAN, whose lattice and moments any further method takes, with no such search. Spin–orbit coupling is left out unless it's named. The linearised Boltzmann equation was solved with harmonic phonons and their couplings from density-functional perturbation theory. It leaves out thermal expansion, anharmonicity, defects, and scattering by other electrons or by spins. A mean resistivity is that of the mean conductivity. A mean free path is the Fermi surface's ρλ over the resistivity, unless it's weighted by the current.", "lab_check": "This method missed its lab check. At room temperature the main method differed from the measured phonon-limited resistivities of 10 compounds by a factor of 1.6 on average (7 too low). Studies of one compound can differ by 70%. It differed from 16 less certain values, most of which include defects' resistance, by a factor of 1.9 on average (15 too low).", "conventional_cell_by_method": {"r²SCAN": {"a_A": 4.3543, "c_A": 5.6061}, "PBEsol": {"a_A": 4.3328, "c_A": 5.552}, "RPBE": {"a_A": 4.4598, "c_A": 5.7232}}, "primitive_cell_in_r²SCAN": {"vectors_A": [[4.3543, 0.0, 0.0], [-2.1772, 3.7709, 0.0], [0.0, 0.0, 5.6061]], "fractional_sites": [["Au", 0.0, 0.0, 0.0], ["Au", 0.0, 0.0, 0.5], ["Sn", 0.3333, 0.6667, 0.25], ["Sn", 0.6667, 0.3333, 0.75]]}, "by_method": {"r²SCAN": {"resistivity_uohm_cm": {"295 K": {"along a": 10.6, "along c": 14.7, "mean": 11.7}, "373 K": {"along a": 13.5, "along c": 18.7, "mean": 14.9}, "673 K": {"along a": 24.6, "along c": 33.9, "mean": 27.1}}, "at_295_K": {"mean_free_path_nm": {"along a": 9.94, "along c": 8.36}, "current_weighted_mean_free_path_nm": {"along a": 10.0, "along c": 9.65}}, "on_the_0_K_Fermi_surface": {"electron_phonon_coupling": 0.541, "transport_coupling": {"along a": 0.54, "along c": 0.634}, "log_mean_phonon_meV": 6.71, "squared_plasma_energy_eV2": {"along a": 58.7, "along c": 49.0}}}, "PBEsol": {"resistivity_uohm_cm": {"295 K": {"along a": 9.64, "along c": 13.5, "mean": 10.7}, "373 K": {"along a": 12.2, "along c": 17.1, "mean": 13.5}, "673 K": {"along a": 22.3, "along c": 31.0, "mean": 24.6}}, "at_295_K": {"mean_free_path_nm": {"along a": 10.8, "along c": 9.09}, "current_weighted_mean_free_path_nm": {"along a": 10.9, "along c": 10.5}}, "on_the_0_K_Fermi_surface": {"electron_phonon_coupling": 0.484, "transport_coupling": {"along a": 0.478, "along c": 0.556}, "log_mean_phonon_meV": 6.81, "squared_plasma_energy_eV2": {"along a": 57.5, "along c": 47.0}}}, "RPBE": {"resistivity_uohm_cm": {"295 K": {"along a": 11.9, "along c": 17.1, "mean": 13.3}, "373 K": {"along a": 15.1, "along c": 21.7, "mean": 16.8}, "673 K": {"along a": 27.5, "along c": 39.5, "mean": 30.6}}, "at_295_K": {"mean_free_path_nm": {"along a": 9.11, "along c": 7.62}, "current_weighted_mean_free_path_nm": {"along a": 9.18, "along c": 8.76}}, "on_the_0_K_Fermi_surface": {"electron_phonon_coupling": 0.569, "transport_coupling": {"along a": 0.544, "along c": 0.639}, "log_mean_phonon_meV": 6.22, "squared_plasma_energy_eV2": {"along a": 53.2, "along c": 42.9}}}, "r²SCAN with spin–orbit coupling": {"resistivity_uohm_cm": {"295 K": {"along a": 11.6, "along c": 16.2, "mean": 12.8}, "373 K": {"along a": 14.8, "along c": 20.5, "mean": 16.3}, "673 K": {"along a": 26.9, "along c": 37.3, "mean": 29.6}}, "at_295_K": {"mean_free_path_nm": {"along a": 9.27, "along c": 8.12}, "current_weighted_mean_free_path_nm": {"along a": 9.41, "along c": 9.26}}, "on_the_0_K_Fermi_surface": {"electron_phonon_coupling": 0.546, "transport_coupling": {"along a": 0.549, "along c": 0.626}, "log_mean_phonon_meV": 6.82, "squared_plasma_energy_eV2": {"along a": 54.6, "along c": 44.0}}}}, "mean_resistivity_at_295_K": {"range_across_methods_as_percent_of_their_mean": 22.0, "over_copper's_in_the_same_functional": {"r²SCAN": 7.07, "PBEsol": 6.57, "RPBE": 7.11, "r²SCAN with spin–orbit coupling": 7.74}}, "convergence_in_r²SCAN_at_295_K": {"meshes": {"electrons": [16, 16, 12], "phonons": [4, 4, 3], "scattering": [16, 16, 12]}, "compared_with": "only a scattering mesh of half the divisions", "largest_change_of_the_resistivity_along_an_axis_percent": -0.3}, "run_times": ["r²SCAN relaxation of the crystal, with a search for lower electronic states, in the DFT code (4 atoms): 46 s on 32 vCPUs (Intel Xeon).", "PBEsol relaxation of the crystal, with a search for lower electronic states, in the DFT code (4 atoms): 51 s on 32 vCPUs (Intel Xeon).", "RPBE relaxation of the crystal, with a search for lower electronic states, in the DFT code (4 atoms): 55 s on 32 vCPUs (Intel Xeon).", "r²SCAN phonons and phonon-limited resistivity, in the DFT code, 2 runs (4 atoms): 55 to 60 s each on one H100.", "PBEsol phonons and phonon-limited resistivity, in the DFT code, 2 runs (4 atoms): 50 to 52 s each on one H100.", "RPBE phonons and phonon-limited resistivity, in the DFT code, 2 runs (4 atoms): 44 to 50 s each on one H100.", "r²SCAN with spin–orbit coupling phonons and phonon-limited resistivity, in the DFT code, 2 runs (4 atoms): 145 to 148 s each on one H100."]}